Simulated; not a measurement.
{"step": "Hf–O + NH₃ → Hf–NH₂ + H–O", "site": "one of the stack's own Hf–O bonds", "place": "0.3 Å into the monoclinic HfO₂ from interface 1, monoclinic HfO₂(001) under amorphous SiO₂", "stack": "monoclinic HfO₂(001) on amorphous SiO₂", "series": ["the reactions of one bond (at Hf47–O265, one of the stack's own Hf–O bonds) in a stack of monoclinic HfO₂(001) on amorphous SiO₂, by the reagent", "the step X–Y + NH₃ → X–NH₂ + H–Y (X and Y are the bond's own atoms), at the bonds of one interface in a stack of monoclinic HfO₂(001) on amorphous SiO₂, at interface 1, monoclinic HfO₂(001) under amorphous SiO₂"], "model": "The clean cell has 267 atoms and is 11.5 × 11.6 Å in the plane. It repeats 13 Å of monoclinic HfO₂ and 14 Å of amorphous SiO₂, with no vacuum. The periodic stack has 13 Å of monoclinic HfO₂(001), at its own lattice, and 14 Å of amorphous SiO₂, with two abrupt interfaces and no hydrogen. The glass was melted and quenched between the crystal's faces, with springs to keep the crystal whole, on the learned potential NEP89, and then annealed on the learned potential PET-MAD, while a restraint kept the layers from polarising along the normal. This one was chosen from 8 that r²SCAN relaxed, by their energies, gaps, built-in fields and odd coordinations. r²SCAN aged it by keeping whichever of 377 local disturbances lowered it, and relaxed its atoms and its period. It is one model of many possible local structures.", "method": "Plane-wave PAW DFT in our DFT code, with waves that fade out about a cutoff of 510 eV and end at 561, the one k-point (¼, ¼, ¼) and 0.01 eV of Gaussian smearing. A model of springs sketched routes for this step, with its possible partners and the sides from which they meet. PET-MAD and another learned potential followed those, and proposed 2 routes. The meta-GGA r²SCAN took a single point at each one's top, and relaxed the ends of each, with all atoms free in a fixed lattice. It ran a climbing-image nudged elastic band of five inner images on 1 of them. The screened hybrid HSE06 then relaxed that route's ends and band again. The values in the double range-separated hybrid HISS are single points on HSE06's structures. The values in r²SCAN+rVV10 and the GGA RPBE are single points on r²SCAN's structures. The periodic images of each stage's fitted dipole are removed by this study's own model of layered dielectrics. Every functional's start, top and end were solved with a search for lower electronic states. This is one step at one site of one model, and another mechanism can be lower. The energies have no vibrations, tunnelling or temperature.", "known_errors": "Against 10 measured activation energies of H₂'s reaction with dangling bonds and of the H's loss, with zero-point terms, HSE06 was 0.35 eV off on average (16% of their size). That missed our marks, but beat predicting no change between like cases. The others' mean misses were: HISS 0.36 eV (17%), r²SCAN 0.39 eV (18%). At the Si and Ge of a channel, its barriers counted from H₂ in the gas were on average 0.33 eV too low (21%), and its energies to free an H atom 0.48 eV too high (18%). Some of the measured barriers count from H₂ dissolved in the oxide, which could move that first error by 0.1 eV (6%) either way. Those are all in Si, SiGe, SiC or SiO₂, and no other material's, passivant's or step's energy was checked. In 162 cases drawn at random, a wider search from another seed found a top over 0.1 eV lower in r²SCAN for 11, by up to 1.05 eV (65% of its barrier). In 124 cases, VASP's r²SCAN barrier on the same structures differed by 0.01 eV on average (0.9%).", "notes": ["The two paths differ in whether Hf47–O117 changes, so some of the functionals' spread may come from that."], "conventions": "The reaction energy is the end's less the start's. Each is this route's own local minimum, with the reactants or the products side by side, and their lowest form can lie well under it. Atoms keep their numbers in the clean stack, but for added ones and the site's own H, which follow those, and z runs across the layers. Each near atom is given in one periodic image, so a bond may cross the cell's edge. An IAO charge is an atom's charge in our DFT code's intrinsic atomic orbitals.", "bonds_in_HSE06": {"broken": ["Hf47–O105", "Hf47–O117", "N268–H271"], "formed": ["Hf47–N268", "O265–H271"]}, "barrier_eV": {"HSE06": 2.22, "HISS": 2.37, "r²SCAN": 2.22, "r²SCAN+rVV10": 2.24, "RPBE": 2.06}, "reverse_barrier_eV": {"HSE06": 0.81, "HISS": 0.88, "r²SCAN": 0.75, "r²SCAN+rVV10": 0.74, "RPBE": 0.71}, "reaction_energy_eV": {"HSE06": 1.41, "HISS": 1.49, "r²SCAN": 1.47, "r²SCAN+rVV10": 1.49, "RPBE": 1.34}, "eV over the neutral site alone and NH₃ in the gas": {"start": {"HSE06": -0.72, "HISS": -0.87, "r²SCAN": -1.0, "r²SCAN+rVV10": -1.3, "RPBE": -0.05}, "top": {"HSE06": 1.5, "HISS": 1.5, "r²SCAN": 1.23, "r²SCAN+rVV10": 0.94, "RPBE": 2.01}, "end": {"HSE06": 0.69, "HISS": 0.62, "r²SCAN": 0.47, "r²SCAN+rVV10": 0.2, "RPBE": 1.29}}, "agreement_of_the_functionals": {"spread_of_the_barrier": "0.31 eV, or 14% of HSE06's barrier", "all_give_the_reaction_energy_one_sign": true}, "paths": {"HSE06": {"distance_along_it_angstrom": [0.0, 1.5, 2.61, 3.64, 4.68, 5.83, 7.05], "uncorrected_energy_eV": [0.0, 0.57, 0.86, 0.91, 2.22, 1.6, 1.42], "lengths_angstrom": {"Hf47–O105": [2.65, 2.8, 2.94, 2.86, 2.97, 3.03, 3.14], "Hf47–O117": [2.19, 2.27, 2.79, 2.65, 2.75, 2.77, 2.86], "Hf47–O265": [2.37, 2.39, 2.36, 2.51, 2.71, 2.61, 2.6], "Hf47–N268": [3.36, 3.05, 2.45, 2.38, 2.15, 2.25, 2.26], "O265–H271": [2.97, 2.57, 2.38, 2.04, 1.04, 0.96, 0.97], "N268–H271": [1.02, 1.02, 1.02, 1.02, 1.71, 2.76, 3.2]}}, "r²SCAN": {"distance_along_it_angstrom": [0.0, 1.29, 2.44, 3.55, 4.49, 5.62, 6.73], "uncorrected_energy_eV": [0.0, 0.28, 0.88, 0.96, 2.22, 1.63, 1.47], "lengths_angstrom": {"Hf47–O105": [2.63, 2.72, 2.8, 2.83, 2.93, 2.99, 3.1], "Hf47–O265": [2.39, 2.41, 2.42, 2.56, 2.71, 2.62, 2.62], "Hf47–N268": [3.37, 3.26, 2.76, 2.38, 2.17, 2.26, 2.28], "O265–H271": [2.97, 2.54, 2.29, 1.97, 1.04, 0.97, 0.97], "N268–H271": [1.02, 1.02, 1.02, 1.02, 1.72, 2.77, 3.18]}}}, "hydrogen's_vibrations_in_r²SCAN": {"moving_atoms_with_all_others_held": ["H271"], "harmonic_modes_per_cm": {"start": [1007, 1254, 3361], "top": [878, 1248, 2256], "end": [765, 808, 3518]}, "note": "The top's unstable mode needs atoms that are held here, so it isn't among these, and the top's zero-point term keeps a mode too many.", "zero_point_energy_to_add_eV": {"barrier": {"H": -0.077, "D": -0.054}, "reverse_barrier": {"H": -0.044, "D": -0.031}, "reaction_energy": {"H": -0.033, "D": -0.023}}}, "rates": {"about": "Estimates as (kT/h) exp(−barrier/kT), with any zero-point term above, and with no entropy or tunnelling. They are for atoms that already lie as at that end, so the supply of a reactant isn't in them. A barrier under 0.15 eV has none, nor has a path with no top between its ends, or an end that is held or that lies over a dip. The isotope ratio is from the harmonic partition functions of the modes above. An error of 0.1 eV is a factor of 18 at 125 °C, and of 6 at 400 °C.", "forward at 125 °C": {"log10_per_second": {"HSE06": -14.2, "HISS": -16.1, "r²SCAN": -14.2, "r²SCAN+rVV10": -14.5, "RPBE": -12.2}, "spread_in_decades": 3.9, "rate_over_that_with_D_for_every_moving_H": 1.9}, "forward at 400 °C": {"log10_per_second": {"HSE06": -2.9, "HISS": -4.0, "r²SCAN": -2.9, "r²SCAN+rVV10": -3.0, "RPBE": -1.7}, "spread_in_decades": 2.3, "rate_over_that_with_D_for_every_moving_H": 1.4}, "reverse at 125 °C": {"log10_per_second": {"HSE06": 3.2, "HISS": 2.3, "r²SCAN": 4.0, "r²SCAN+rVV10": 4.1, "RPBE": 4.5}, "spread_in_decades": 2.2, "rate_over_that_with_D_for_every_moving_H": 1.6}, "reverse at 400 °C": {"log10_per_second": {"HSE06": 7.4, "HISS": 6.9, "r²SCAN": 7.9, "r²SCAN+rVV10": 7.9, "RPBE": 8.2}, "spread_in_decades": 1.3, "rate_over_that_with_D_for_every_moving_H": 1.3}}, "electrons_in_HSE06": {"gap of monoclinic HfO₂, eV": 5.68, "start": {"iao_charges": {"N268": -0.75, "H269": 0.33, "H270": 0.31, "H271": 0.33, "Hf47": 1.63, "O265": -0.85}}, "top": {"iao_charges": {"N268": -0.9, "H269": 0.3, "H270": 0.27, "H271": 0.38, "Hf47": 1.58, "O265": -0.8}, "localised orbitals over the valence edge of monoclinic HfO₂": [{"eV": 0.91, "spin": "both", "filling": 1.0, "largest_shares": {"N268": 0.52}}]}, "end": {"iao_charges": {"N268": -0.87, "H269": 0.31, "H270": 0.29, "H271": 0.42, "Hf47": 1.61, "O265": -0.79}, "localised orbitals over the valence edge of monoclinic HfO₂": [{"eV": 0.4, "spin": "both", "filling": 1.0, "largest_shares": {"N268": 0.38, "O245": 0.22, "O138": 0.06}}]}}, "ends_in_HSE06": {"start": [{"atom": "N268", "bonds_angstrom": {"H270": 1.013, "H269": 1.015, "H271": 1.016, "Hf43": 2.339}, "bond_angles_degrees": [104.9, 106.0, 106.4, 110.3, 111.5, 117.1]}, {"atom": "H269", "bonds_angstrom": {"N268": 1.015}}, {"atom": "H270", "bonds_angstrom": {"N268": 1.013}}, {"atom": "H271", "bonds_angstrom": {"N268": 1.016}}, {"atom": "Hf47", "bonds_angstrom": {"O241": 1.941, "O245": 2.065, "O129": 2.118, "O138": 2.181, "O117": 2.188, "O265": 2.374, "O105": 2.645}}, {"atom": "O265", "bonds_angstrom": {"Si166": 1.637, "Hf41": 2.02, "Hf47": 2.374}, "bond_angles_degrees": [95.7, 109.8, 131.4]}], "end": [{"atom": "N268", "bonds_angstrom": {"H269": 1.014, "H270": 1.015, "Hf43": 2.25, "Hf47": 2.261}, "bond_angles_degrees": [103.6, 104.2, 106.7, 108.9, 112.3, 120.4]}, {"atom": "H269", "bonds_angstrom": {"N268": 1.014}}, {"atom": "H270", "bonds_angstrom": {"N268": 1.015}}, {"atom": "H271", "bonds_angstrom": {"O265": 0.969}}, {"atom": "Hf47", "bonds_angstrom": {"O241": 1.885, "O245": 2.016, "O129": 2.112, "N268": 2.261, "O138": 2.287, "O265": 2.6}}, {"atom": "O265", "bonds_angstrom": {"H271": 0.969, "Si166": 1.71, "Hf41": 2.267, "Hf47": 2.6}, "bond_angles_degrees": [92.4, 102.0, 105.5, 105.9, 122.1, 125.5]}]}, "near_atoms_in_HSE06_angstrom": {"start": {"H271": [-1.85, 0.31, 0.13], "O265": [0.99, 0.1, -0.74], "N268": [-2.58, 1.02, 0.07], "H270": [-3.26, 0.78, 0.78], "O145": [-0.74, -1.79, -0.76], "H269": [-2.13, 1.87, 0.39], "Si166": [2.25, 0.72, 0.09], "Hf47": [0.16, 2.19, -1.5], "O245": [-0.12, 2.17, 0.54], "Hf41": [0.91, -1.25, -2.25], "O260": [2.08, 0.53, 1.7], "O138": [2.18, 2.2, -0.69], "Si152": [-0.1, -3.17, -0.18], "O129": [-1.52, 1.26, -2.4], "O237": [-0.14, -3.21, 1.44], "O105": [0.69, 0.48, -3.45], "O266": [3.58, -0.1, -0.2], "O227": [1.29, -3.21, -1.03], "Si155": [-0.02, 2.86, 1.98], "O253": [-3.38, -1.09, -1.34], "O130": [2.93, -1.02, -2.58], "O199": [-1.51, 2.93, 2.59], "O241": [-0.81, 3.88, -1.47], "Hf43": [-3.53, 1.04, -2.06], "O231": [-3.57, 0.21, 2.96], "O117": [1.37, 3.04, -3.11], "Si186": [-3.75, -1.37, 2.67], "O142": [-4.42, -1.39, 1.22], "O133": [-5.14, 0.5, -0.52], "O141": [-4.4, 2.85, -0.8]}, "top, those over 0.1 Å from the start": {"H271": [0.0, 0.0, 0.0], "O265": [0.94, -0.19, -0.39], "N268": [-1.48, 0.86, -0.02], "H270": [-1.99, 0.04, -0.28], "O145": [-0.74, -1.86, -0.87], "H269": [-1.69, 1.09, 0.95], "Si166": [2.27, 0.67, 0.18], "Hf47": [-0.18, 2.14, -1.16], "O245": [0.27, 2.51, 0.77], "Hf41": [0.87, -1.31, -2.32], "O260": [2.18, 0.63, 1.8], "O138": [2.05, 1.93, -0.88], "O129": [-1.63, 1.3, -2.55], "Si155": [0.15, 3.01, 2.25], "O199": [-1.38, 2.89, 2.75], "O241": [-0.97, 3.86, -1.41], "Hf43": [-3.61, 1.06, -2.2], "O117": [1.36, 3.06, -3.25]}, "end, those over 0.1 Å from the start": {"H271": [0.27, -0.56, 0.06], "O265": [0.91, -0.07, -0.49], "N268": [-2.22, 1.41, -0.29], "H270": [-2.03, 0.51, 0.14], "H269": [-2.55, 1.98, 0.48], "Hf47": [-0.26, 2.16, -1.13], "O245": [0.1, 2.14, 0.85], "Hf41": [0.93, -1.31, -2.39], "O260": [2.14, 0.56, 1.79], "O138": [2.0, 2.04, -0.82], "O129": [-1.5, 1.28, -2.6], "O105": [0.71, 0.37, -3.51], "Si155": [0.08, 2.87, 2.25], "O199": [-1.43, 2.86, 2.79], "O241": [-0.84, 3.94, -1.34], "O117": [1.39, 3.06, -3.29]}}, "run_times": ["r²SCAN relaxation in our DFT code (267 atoms): 128 s on 16 vCPUs (AMD EPYC).", "r²SCAN single point with a search for lower states in our DFT code, 4 runs (267 to 271 atoms): 174 to 284 s each on 32 vCPUs (AMD EPYC).", "sketches of the reaction's routes from a model of springs: 4 s on 2 vCPUs (AMD EPYC).", "searches for saddles and their ends with a learned potential, and not DFT (271 atoms): 78 s on one shared H100.", "r²SCAN single point in our DFT code, 2 runs (271 atoms): 152 to 403 s each on 16 vCPUs (AMD EPYC 9755, Intel Xeon).", "r²SCAN relaxation of a reaction's end in our DFT code, 4 runs (271 atoms): 196 to 669 s each on 16 vCPUs (AMD EPYC, Intel Xeon).", "search of the reaction's routes with the learned potential PET-MAD (271 atoms): 936 s on 16 vCPUs (Intel Xeon).", "r²SCAN elastic band in our DFT code (271 atoms): 1,410 s on 32 vCPUs (AMD EPYC).", "HSE06 relaxation in our DFT code (267 atoms): 445 s on 32 vCPUs (AMD EPYC).", "HSE06 single point with a search for lower states in our DFT code (267 atoms): 61 s on one H200.", "HSE06 relaxation of a reaction's end in our DFT code (271 atoms): 892 s on 32 vCPUs (Intel Xeon).", "HSE06 relaxation of a reaction's end in our DFT code (271 atoms): 25 s on one H100.", "HSE06 elastic band in our DFT code (271 atoms): 160 s on one H100.", "HSE06 single point with a search for lower states in our DFT code, 3 runs (271 atoms): 65 to 66 s each on one H100.", "HISS single point with a search for lower states in our DFT code, 3 runs (271 atoms): 83 to 84 s each on one H100.", "HISS single point with a search for lower states in our DFT code (267 atoms): 89 s on one H200.", "RPBE single point with a search for lower states in our DFT code, 4 runs (267 to 271 atoms): 93 to 197 s each on 32 vCPUs (AMD EPYC, Intel Xeon).", "r²SCAN+rVV10 single point with a search for lower states in our DFT code, 4 runs (267 to 271 atoms): 136 to 166 s each on 32 vCPUs (AMD EPYC, Intel Xeon).", "r²SCAN displacements of hydrogen in our DFT code, 3 runs (271 atoms): 292 to 450 s each on 16 vCPUs (AMD EPYC, Intel Xeon, Intel Xeon 6975P-C)."]}